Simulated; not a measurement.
{"formula": "Sr3Sn2As4", "space_group": "C2/c", "property": "orbital make-up of the electronic states", "method": {"name": "r²SCAN+rVV10, with Löwdin's projections of the states", "program": "our DFT code", "known_error": "In our tests on 61 crystals, our DFT code and VASP agreed within 0.05 eV on a centre and 1 point on a share nine times in ten, but another choice of orbitals often changes a share by 10 to 60% of itself, and typically moves a centre by 0.1 eV, or by 0.3 for an early metal's d and 0.7 for a metal's p."}, "notes": ["Our DFT code projects the states on free atoms' orbitals, made orthogonal by Löwdin's method, and our own script averages over energy, so counts and shares are approximate.", "A shell's centre is the mean energy of the middle 80% of its filled states, over all its element's atoms, and its marks are the means around their 10% and 90% points. Its count includes its share of the bonds, so a formally empty shell has one too.", "Energies are from the valence-band top, and states are counted down to −17 eV. A shell may have gaps between its marks, so its centre is a mean and needn't be a level. Weight in a distant band can pull a mark far out, and the centre too.", "The shares of the highest filled and the lowest empty state are means over any states that are degenerate with them. Those within 0.3 eV can differ, since a flatter band nearby can outweigh that state.", "The rest of the states lies in shells that aren't named, such as most elements' outer s, or in no orbital, as between the atoms. Most metals' empty p shells aren't projected on, so their neighbours' counts and shares take in part of that weight.", "The empty d shell of Sr is projected on for the shares, and not for the counts.", "The d shell of Sr is wide enough to take in part of the neighbours' states, so its weight in the filled states can be too high.", "These states are calculated without spin–orbit coupling, which would split Sn 5p."], "caution": "The crystal's structure or ground state is in some doubt; see the notes after the results.", "structure": {"cell": {"a": 9.704, "b": 17.387, "c": 7.518, "beta": 121.9}, "sites": [["Sr", "4e", 0, 0.0615, 0.25], ["Sr", "4e", 0, 0.5619, 0.25], ["Sr", "4e", 0, 0.8159, 0.25], ["Sn", "8f", 0.1655, 0.3252, 0.3452], ["As", "8f", 0.2397, 0.0554, 0.7549], ["As", "8f", 0.2459, 0.1914, 0.2528]], "relaxed_in": "r²SCAN+rVV10", "starting_structure": "a guess, made by putting other elements into another crystal's structure, and relaxing or resizing it with learned potentials"}, "values": {"filled_shells": {"Sn 5s": {"electrons_per_atom": 1.3, "centre_eV": -7.87, "lower_mark_eV": -11.7, "upper_mark_eV": -4.5}, "Sn 5p": {"electrons_per_atom": 2.4, "centre_eV": null, "lower_mark_eV": null, "upper_mark_eV": -1.4}, "As 4s": {"electrons_per_atom": 1.7, "centre_eV": -10.0, "lower_mark_eV": -11.5, "upper_mark_eV": -5.9}, "As 4p": {"electrons_per_atom": 4.3, "centre_eV": -1.79, "lower_mark_eV": -4.2, "upper_mark_eV": -0.6}}, "shares_within_0.3_eV_of_the_valence_band_top_percent": {"As 4p": 77, "Sr 4d": 11, "Sn 5p": 5, "Sn 5s": 4, "the rest": 3}, "shares_within_0.3_eV_of_the_conduction_band_bottom_percent": {"Sr 4d": 42, "As 4p": 24, "Sn 5s": 15, "Sn 5p": 14, "As 4s": 2, "the rest": 5}, "shares_of_the_highest_filled_state_percent": {"As 4p": 92, "Sr 4d": 4, "Sn 5p": 1, "the rest": 2}, "shares_of_the_lowest_empty_state_percent": {"Sr 4d": 50, "As 4p": 20, "Sn 5p": 13, "Sn 5s": 11, "As 4s": 2, "the rest": 4}}, "ground_state": {"method": "r²SCAN+rVV10", "program": "our DFT code", "energy_above_hull_meV_per_atom": 30, "magnetic_order": "none"}, "notes_on_the_results": {"notes": ["Part of Sn 5p lies far down, among the s bands, which pull its lower mark down to −10.4 eV, and can pull its centre too, which comes out at −4.13 eV, so neither is given as a value.", "The remaining notes are on the crystal's structure and ground state.", "The crystal lies 30 meV per atom above another structure of this formula, one from the Materials Project in space group P2_1/c.", "At its size, the gap in r²SCAN+rVV10 is typically 20 to 40% too narrow, by our tests, and can be under half the real one."]}, "run_times": {"this_property": ["Our DFT code, r²SCAN+rVV10 single point with density of states, 2 runs (18 atoms, 5×5×5 k-mesh, 9×9×9 k-mesh for the density of states): 2.5 min each on 16 vCPUs (Intel Xeon).", "Of these, the runs added for the analysis of the shells (methods run: r²SCAN+rVV10) used 40 vCPU-minutes.", "Of these, the runs added for the analysis of the band edges (methods run: r²SCAN+rVV10) used 40 vCPU-minutes.", "A calculation may also rest on runs that weren't added for it."]}}